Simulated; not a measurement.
{"series": "Wet etching by HF, with 1 further water molecule: SiF₃ bound to another Si through O", "what_changes": "the group that leaves", "about": "These values are gathered from the members' own records, and the series may have further members that aren't given here. A pair of members is compared in the methods that have both. The methods disagree on it if two put it in opposite orders, each by more than any stated margin, and it's otherwise too close to tell if one is within that margin. Signs are counted likewise. A percentage is null where the mean size is within the margin. Agreement between methods doesn't show that they're right.", "quantities": [{"quantity": "the free-energy barrier at 25 °C, in kJ/mol, as the largest rise from the separate reactants, their complex or an intermediate", "methods_and_checks": ["Each cluster is a free molecule, whose name gives the bond that breaks after a dash, or as atoms 1 and 2 of its SMILES, and one step's rate isn't a film's etch rate. The functionals' values are def2-TZVPD single points by PySCF 2.15.1, in SMD water unless another continuum is named, on B3LYP-D4's structures, which a learned potential proposed, and with B3LYP-D4's vibrations. Any CCSD(T) is Psi4 1.11's DLPNO, with MP2's correction to the basis limit and ωB97M-V's solvation. The separate reactants are the cluster alone, and the etchant with its waters, each at 1 mol/L but for water, which is pure. Every method's barrier is along the path whose top is the lowest found by ωB97M-V, though it may start from a minimum beside that path, and every method's highest free energy is on that same path, which needn't be the lowest by the other methods. These calculations missed their check against measurements. ωB97M-V's barriers are 13 kJ/mol (17%) off on average for molecules in water, and order 49 of 53 clearly different pairs rightly, but its differences are about as far off as the measured ones are large. Against films' etch rates it's 27 kJ/mol (30%) off for Si, Ge and their compounds, and 44 (54%) too low for metals' oxides. It orders only 24 of 35 clear pairs of films rightly, and wrongly makes nitride faster than silica in dilute HF, and Ge slower than Si in H₂O₂."], "members": [{"member": "SiF₃–OSiH₃", "note": "Associative. Its record lists a doubt.", "ωB97M-V": 58.4, "PBE0-D3(BJ)": 66.2, "r²SCAN-D4": 55.9, "LC-ωPBE-D3(BJ)": 63.7, "CCSD(T)": 68.1, "ωB97M-V in C-PCM": 82.8}, {"member": "SiF₃–OSi(OH)₃", "note": "Associative. Its record lists a doubt.", "ωB97M-V": 36.9, "PBE0-D3(BJ)": 40.6, "r²SCAN-D4": 33.8, "LC-ωPBE-D3(BJ)": 43.5, "CCSD(T)": 43.2, "ωB97M-V in C-PCM": 42.4}], "agreement": {"margin": 4.0, "all methods": {"on_each_member's_sign": {"agree": 2, "disagree": 0}, "on_each_pair's_order": {"agree": 1, "disagree": 0}}, "PBE0-D3(BJ) against ωB97M-V": {"on_each_member's_sign": {"agree": 2, "disagree": 0}, "on_each_pair's_order": {"agree": 1, "disagree": 0}, "mean_difference": 5.75, "mean_absolute_difference_as_percent_of_the_mean_size": 12.1, "mean_absolute_difference_in_changes_between_members_as_percent_of_their_mean_size": 19.1}, "r²SCAN-D4 against ωB97M-V": {"on_each_member's_sign": {"agree": 2, "disagree": 0}, "on_each_pair's_order": {"agree": 1, "disagree": 0}, "mean_difference": -2.8, "mean_absolute_difference_as_percent_of_the_mean_size": 5.9, "mean_absolute_difference_in_changes_between_members_as_percent_of_their_mean_size": 2.8}, "LC-ωPBE-D3(BJ) against ωB97M-V": {"on_each_member's_sign": {"agree": 2, "disagree": 0}, "on_each_pair's_order": {"agree": 1, "disagree": 0}, "mean_difference": 5.95, "mean_absolute_difference_as_percent_of_the_mean_size": 12.5, "mean_absolute_difference_in_changes_between_members_as_percent_of_their_mean_size": 6.0}, "CCSD(T) against ωB97M-V": {"on_each_member's_sign": {"agree": 2, "disagree": 0}, "on_each_pair's_order": {"agree": 1, "disagree": 0}, "mean_difference": 8.0, "mean_absolute_difference_as_percent_of_the_mean_size": 16.8, "mean_absolute_difference_in_changes_between_members_as_percent_of_their_mean_size": 15.8}, "ωB97M-V in C-PCM against ωB97M-V": {"on_each_member's_sign": {"agree": 2, "disagree": 0}, "on_each_pair's_order": {"agree": 1, "disagree": 0}, "mean_difference": 14.9, "mean_absolute_difference_as_percent_of_the_mean_size": 31.4, "mean_absolute_difference_in_changes_between_members_as_percent_of_their_mean_size": 87.9}}}, {"quantity": "the path's highest free energy above the separate reactants at 25 °C, in kJ/mol", "methods_and_checks": ["Each cluster is a free molecule, whose name gives the bond that breaks after a dash, or as atoms 1 and 2 of its SMILES, and one step's rate isn't a film's etch rate. The functionals' values are def2-TZVPD single points by PySCF 2.15.1, in SMD water unless another continuum is named, on B3LYP-D4's structures, which a learned potential proposed, and with B3LYP-D4's vibrations. Any CCSD(T) is Psi4 1.11's DLPNO, with MP2's correction to the basis limit and ωB97M-V's solvation. The separate reactants are the cluster alone, and the etchant with its waters, each at 1 mol/L but for water, which is pure. Every method's barrier is along the path whose top is the lowest found by ωB97M-V, though it may start from a minimum beside that path, and every method's highest free energy is on that same path, which needn't be the lowest by the other methods. These calculations missed their check against measurements. ωB97M-V's barriers are 13 kJ/mol (17%) off on average for molecules in water, and order 49 of 53 clearly different pairs rightly, but its differences are about as far off as the measured ones are large. Against films' etch rates it's 27 kJ/mol (30%) off for Si, Ge and their compounds, and 44 (54%) too low for metals' oxides. It orders only 24 of 35 clear pairs of films rightly, and wrongly makes nitride faster than silica in dilute HF, and Ge slower than Si in H₂O₂."], "members": [{"member": "SiF₃–OSiH₃", "ωB97M-V": 58.4, "PBE0-D3(BJ)": 66.2, "r²SCAN-D4": 55.9, "LC-ωPBE-D3(BJ)": 63.7, "CCSD(T)": 68.1, "ωB97M-V in C-PCM": 82.8}, {"member": "SiF₃–OSi(OH)₃", "ωB97M-V": 36.9, "PBE0-D3(BJ)": 40.6, "r²SCAN-D4": 33.8, "LC-ωPBE-D3(BJ)": 43.5, "CCSD(T)": 43.2, "ωB97M-V in C-PCM": 42.4}], "agreement": {"margin": 4.0, "all methods": {"on_each_member's_sign": {"agree": 2, "disagree": 0}, "on_each_pair's_order": {"agree": 1, "disagree": 0}}, "PBE0-D3(BJ) against ωB97M-V": {"on_each_member's_sign": {"agree": 2, "disagree": 0}, "on_each_pair's_order": {"agree": 1, "disagree": 0}, "mean_difference": 5.75, "mean_absolute_difference_as_percent_of_the_mean_size": 12.1, "mean_absolute_difference_in_changes_between_members_as_percent_of_their_mean_size": 19.1}, "r²SCAN-D4 against ωB97M-V": {"on_each_member's_sign": {"agree": 2, "disagree": 0}, "on_each_pair's_order": {"agree": 1, "disagree": 0}, "mean_difference": -2.8, "mean_absolute_difference_as_percent_of_the_mean_size": 5.9, "mean_absolute_difference_in_changes_between_members_as_percent_of_their_mean_size": 2.8}, "LC-ωPBE-D3(BJ) against ωB97M-V": {"on_each_member's_sign": {"agree": 2, "disagree": 0}, "on_each_pair's_order": {"agree": 1, "disagree": 0}, "mean_difference": 5.95, "mean_absolute_difference_as_percent_of_the_mean_size": 12.5, "mean_absolute_difference_in_changes_between_members_as_percent_of_their_mean_size": 6.0}, "CCSD(T) against ωB97M-V": {"on_each_member's_sign": {"agree": 2, "disagree": 0}, "on_each_pair's_order": {"agree": 1, "disagree": 0}, "mean_difference": 8.0, "mean_absolute_difference_as_percent_of_the_mean_size": 16.8, "mean_absolute_difference_in_changes_between_members_as_percent_of_their_mean_size": 15.8}, "ωB97M-V in C-PCM against ωB97M-V": {"on_each_member's_sign": {"agree": 2, "disagree": 0}, "on_each_pair's_order": {"agree": 1, "disagree": 0}, "mean_difference": 14.9, "mean_absolute_difference_as_percent_of_the_mean_size": 31.4, "mean_absolute_difference_in_changes_between_members_as_percent_of_their_mean_size": 87.9}}}, {"quantity": "the free energy of the whole reaction with the neutral reagent, between separate molecules with no explicit water at 25 °C, in kJ/mol", "methods_and_checks": ["Each cluster is a free molecule, whose name gives the bond that breaks after a dash, or as atoms 1 and 2 of its SMILES, and one step's rate isn't a film's etch rate. The functionals' values are def2-TZVPD single points by PySCF 2.15.1, in SMD water unless another continuum is named, on B3LYP-D4's structures, which a learned potential proposed, and with B3LYP-D4's vibrations. Any CCSD(T) is Psi4 1.11's DLPNO, with MP2's correction to the basis limit and ωB97M-V's solvation. The separate reactants are the cluster alone, and the etchant with its waters, each at 1 mol/L but for water, which is pure.", "Against eight measured equilibria, ωB97M-V's net reactions are 28 kJ/mol (109%) too favourable for the four in which HF replaces a borate's OH, and 6 (47%) off on average for the rest.", "Against the NBS tables (Wagman et al., J. Phys. Chem. Ref. Data 11, Suppl. 2, 1982), ωB97M-V in SMD hydrates a lone HF 14 kJ/mol (43%) too weakly, and a water 4 kJ/mol (16%) too strongly, which by itself makes the side with HF too high."], "members": [{"member": "SiF₃–OSiH₃", "ωB97M-V": -10.3, "PBE0-D3(BJ)": -9.0, "r²SCAN-D4": -14.7, "LC-ωPBE-D3(BJ)": -5.9, "CCSD(T)": -10.4, "ωB97M-V in C-PCM": -7.1}, {"member": "SiF₃–OSi(OH)₃", "ωB97M-V": -12.5, "PBE0-D3(BJ)": -11.0, "r²SCAN-D4": -15.7, "LC-ωPBE-D3(BJ)": -8.5, "CCSD(T)": -12.9, "ωB97M-V in C-PCM": -8.7}], "agreement": {"margin": 4.0, "all methods": {"on_each_member's_sign": {"agree": 2, "disagree": 0}, "on_each_pair's_order": {"agree": 0, "disagree": 0, "too_close_to_tell": 1}}, "PBE0-D3(BJ) against ωB97M-V": {"on_each_member's_sign": {"agree": 2, "disagree": 0}, "on_each_pair's_order": {"agree": 0, "disagree": 0, "too_close_to_tell": 1}, "mean_difference": 1.4, "mean_absolute_difference_as_percent_of_the_mean_size": 12.3, "mean_absolute_difference_in_changes_between_members_as_percent_of_their_mean_size": null}, "r²SCAN-D4 against ωB97M-V": {"on_each_member's_sign": {"agree": 2, "disagree": 0}, "on_each_pair's_order": {"agree": 0, "disagree": 0, "too_close_to_tell": 1}, "mean_difference": -3.8, "mean_absolute_difference_as_percent_of_the_mean_size": 33.3, "mean_absolute_difference_in_changes_between_members_as_percent_of_their_mean_size": null}, "LC-ωPBE-D3(BJ) against ωB97M-V": {"on_each_member's_sign": {"agree": 2, "disagree": 0}, "on_each_pair's_order": {"agree": 0, "disagree": 0, "too_close_to_tell": 1}, "mean_difference": 4.2, "mean_absolute_difference_as_percent_of_the_mean_size": 36.8, "mean_absolute_difference_in_changes_between_members_as_percent_of_their_mean_size": null}, "CCSD(T) against ωB97M-V": {"on_each_member's_sign": {"agree": 2, "disagree": 0}, "on_each_pair's_order": {"agree": 0, "disagree": 0, "too_close_to_tell": 1}, "mean_difference": -0.25, "mean_absolute_difference_as_percent_of_the_mean_size": 2.2, "mean_absolute_difference_in_changes_between_members_as_percent_of_their_mean_size": null}, "ωB97M-V in C-PCM against ωB97M-V": {"on_each_member's_sign": {"agree": 2, "disagree": 0}, "on_each_pair's_order": {"agree": 0, "disagree": 0, "too_close_to_tell": 1}, "mean_difference": 3.5, "mean_absolute_difference_as_percent_of_the_mean_size": 30.7, "mean_absolute_difference_in_changes_between_members_as_percent_of_their_mean_size": null}}}]}